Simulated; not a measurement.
{"formula": "Sc2ZrAl", "space_group": "I-4m2", "property": "relaxed structure and formation energy", "method": {"name": "r²SCAN", "program": "dft", "known_error": "On alloys and other crystals with few anions or none in our tests, it missed measured formation enthalpies by 0.05 eV per atom and volumes by 1.5% on average. Its competing phases and elements may have used any of our builds. Put on one zero, their energies agreed within 0.13 meV per atom in nine of ten, but about one magnetic run in fifty ended in another state."}, "notes": ["A learned potential took the relaxation's first steps, and DFT finished it. No distortion of lower symmetry was looked for, except any that an order of spins or orbitals brings, so the crystal may be unstable against one.", "The hull is built from a list of measured and predicted phases of these elements, in the same method. Most of those were relaxed by a learned potential and then loosely by DFT, which in a few left the potential's cell as it was.", "In our tests the cohesive energies of 22 transition metals missed by 0.4 eV per atom on average, and a compound carries its elements' errors in proportion.", "The states at the Fermi level are averaged over about 0.1 eV.", "A label such as Sc1 counts that element's sites, in the structure's order.", "The formation energy is relative to hcp Sc (ferromagnetic in r²SCAN, unlike the real metal; the moments lower that metal by about 40 meV per Sc atom), ω-Zr (lower in r²SCAN than its usual form) and fcc Al.", "Our list of phases has no other structure of this formula, so none was compared.", "r²SCAN can give a metal moments that are too large, or that the real one lacks, and can choose the wrong order."], "caution": "Some of these results are doubtful; see the notes after them.", "structure": {"cell": {"a": 4.328, "c": 9.206}, "sites": [["Sc", "2a", 0, 0, 0], ["Sc", "2c", 0, 0.5, 0.25], ["Zr", "2b", 0, 0, 0.5], ["Al", "2d", 0, 0.5, 0.75]], "relaxed_in": "r²SCAN", "before_relaxation": {"source": "a calculated one from the Alexandria database", "space_group": "I-4m2", "cell": {"a": 4.343, "c": 9.011}, "sites": [["Sc", "2a", 0, 0, 0], ["Sc", "2c", 0, 0.5, 0.25], ["Zr", "2b", 0, 0, 0.5], ["Al", "2d", 0, 0.5, 0.75]]}}, "values": {"formation_energy_eV_per_atom": -0.233, "energy_above_hull_meV_per_atom": 66, "cohesive_energy_eV_per_atom": 4.57, "band_gap_eV": 0.0, "states_at_fermi_level_per_eV_per_atom": 0.57, "unenhanced_sommerfeld_coefficient_mJ_per_K2_per_mol_of_atoms": 1.34, "density_g_per_cm3": 4.01, "volume_Å3_per_atom": 21.55, "magnetic_order": "antiferromagnetic", "kind_of_order_is_decided_in_this_method": true, "net_moment_μB_per_formula_unit": 0.0, "dimensions_of_bonding": 3, "is_polar": false, "nearest_neighbours_Å": {"Sc–Al": 3.06, "Sc–Zr": 3.06}, "neighbours": {"Sc1": "4 Zr at 3.06 Å, 4 Sc at 3.16 Å and 4 Al at 3.16 Å [cuboctahedron]", "Sc2": "4 Al at 3.06 Å, 4 Sc at 3.16 Å and 4 Zr at 3.16 Å [cuboctahedron]", "Zr": "8 Sc (4 at 3.06 and 4 at 3.16 Å) and 4 Al at 3.16 Å [cuboctahedron]", "Al": "8 Sc (4 at 3.06 and 4 at 3.16 Å) and 4 Zr at 3.16 Å [cuboctahedron]"}, "lowest_mixture_of_other_formulas": [{"formula": "Sc3Al", "space_group": "P6_3/mmc", "share_of_atoms": 0.667, "formation_energy_eV_per_atom": -0.295, "structure_is_from": "the Materials Project"}, {"formula": "Zr3Al", "space_group": "Pm-3m", "share_of_atoms": 0.333, "formation_energy_eV_per_atom": -0.309, "structure_is_from": "the Materials Project"}], "energy_above_that_mixture_meV_per_atom": 66}, "notes_on_the_results": {"notes": ["In its magnetic order, a distortion strains the crystal by up to 0.5% and shifts atoms by up to 0.01 Å, which is averaged out in the structure that is given."]}, "run_times": {"relaxation_and_ground_state": ["The learned potential PET-MAD, first guess at the structure, which DFT may not use (4 atoms): 9 s on 4 vCPUs (AMD EPYC).", "r²SCAN single point, 10 runs: from 8 s (4 atoms, 400 k-points, light settings) to 41 s (8 atoms, 216 k-points, spin-polarised, light settings) on 4 vCPUs (Intel Xeon), summing to 3.3 min.", "r²SCAN single point, 5 runs (spin-polarised): from 14 s (8 atoms, 256 k-points, light settings) to 68 s (8 atoms, 1,600 k-points) on 16 vCPUs, summing to 2.2 min.", "r²SCAN relaxation (4 atoms, 432 k-points, spin-polarised, 5 steps): 25 s on 4 vCPUs (Intel Xeon).", "r²SCAN relaxation, 3 runs (spin-polarised): from 27 s (8 atoms, 240 k-points, 5 steps) to 54 s (4 atoms, 15×15×15 k-mesh, 4 steps) on 16 vCPUs (Intel Xeon), summing to 2.2 min.", "r²SCAN single point (8 atoms, 196 k-points, spin-polarised, light settings): 60 s on 4 vCPUs (Intel Xeon).", "r²SCAN single point with band energies (8 atoms, 1,600 k-points, bands at 386 k-points, spin-polarised): 93 s on 16 vCPUs (Intel Xeon).", "Together these used 1.9 vCPU-hours."]}}